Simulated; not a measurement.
{"formula": "K2PaNpS4", "space_group": "P2/m", "property": "relaxed structure and formation energy", "method": {"name": "r²SCAN+rVV10", "program": "dft", "known_error": "On compounds of Pa to Cm in our tests, with or without rVV10, it missed over 50 measured formation enthalpies by 0.07 to 0.08 eV per atom and 147 volumes by 2.2% on average."}, "notes": ["A learned potential took the relaxation's first steps, and DFT finished it. No distortion of lower symmetry was looked for, except any that an order of spins or orbitals brings, so the crystal may be unstable against one.", "The values with spin–orbit coupling rest on a further run, with no atom moved and the spins started along c. All the others leave it out. With Pa to Cm we haven't tested the coupling's effect on the formation energy against measurement, and it can differ much between functionals and between programs.", "The hull is built from a list of measured and predicted phases of these elements, in the same method. Most of those were relaxed by a learned potential and then loosely by DFT, which in a few left the potential's cell as it was.", "In our tests the cohesive energies of Th to Cm missed by up to 1 eV per atom.", "A label such as K1 counts that element's sites, in the structure's order.", "The formation energy is relative to bcc K, tetragonal Pa, α-Np and orthorhombic S₈.", "Our list of phases has no other structure of this formula, so none was compared.", "Few compounds of Pa have been made, so a missing competing phase is likelier than usual.", "A partly filled 5f shell has several states in r²SCAN, and a calculation can end in one that is up to 0.1 eV per atom above the lowest, with another gap and another ranking of the magnetic orders.", "The moments on protactinium and neptunium are the spins alone, without the orbital moment, which opposes the spin and is usually as large or larger. The real moments on protactinium and neptunium, and their order, may be quite different, or they may vanish.", "Protactinium and neptunium have no stable isotopes, so this crystal is radioactive.", "r²SCAN+rVV10 can give a metal moments that are too large, or that the real one lacks, and can choose the wrong order."], "caution": "Some of these results are doubtful; see the notes after them.", "values": {"formation_energy_eV_per_atom": -1.837, "energy_above_hull_meV_per_atom": 33, "cohesive_energy_eV_per_atom": 5.08, "band_gap_eV": 0.0, "states_at_fermi_level_per_eV_per_atom": 0.22, "unenhanced_sommerfeld_coefficient_mJ_per_K2_per_mol_of_atoms": 0.51, "density_g_per_cm3": 5.32, "volume_Å3_per_atom": 26.32, "magnetic_order": "antiferromagnetic", "kind_of_order_is_decided_in_this_method": false, "net_moment_μB_per_formula_unit": 0.0, "formation_energy_with_spin_orbit_eV_per_atom": -1.811, "band_gap_with_spin_orbit_eV": 0.0, "states_at_fermi_level_with_spin_orbit_per_eV_per_atom": 0.37, "dimensions_of_bonding": 3, "is_polar": false, "nearest_neighbours_Å": {"Pa–S": 2.78, "Np–S": 2.83, "K–S": 3.14}, "neighbours": {"K1": "6 S (4 at 3.14 and 2 at 3.15 Å) [KS₆ octahedron, angles 79 to 101°]", "K2": "6 S (4 at 3.18 and 2 at 3.20 Å) [KS₆ octahedron, angles 79 to 101°]", "Pa": "6 S (2 at 2.78 and 4 at 2.80 Å) [PaS₆ octahedron]", "Np": "6 S (2 at 2.83 and 4 at 2.84 Å) [NpS₆ octahedron, angles 86 to 94°]", "S1": "2 Pa at 2.80 Å, 1 Np at 2.83 Å and 3 K (1 at 3.15 and 2 at 3.18 Å)", "S2": "1 Pa at 2.78 Å, 2 Np at 2.84 Å and 3 K (2 at 3.14 and 1 at 3.20 Å)"}, "lowest_mixture_of_other_formulas": [{"formula": "KNpS2", "space_group": "R-3m", "share_of_atoms": 0.5, "formation_energy_eV_per_atom": -1.941, "structure_is_from": "Alexandria"}, {"formula": "K2PaS3", "space_group": "C2/m", "share_of_atoms": 0.25, "formation_energy_eV_per_atom": -1.804, "structure_is_from": "Alexandria"}, {"formula": "KPa2S3", "space_group": "P6_3/mmc", "share_of_atoms": 0.25, "formation_energy_eV_per_atom": -1.797, "structure_is_by_analogy": true}], "energy_above_that_mixture_meV_per_atom": 33}, "structure": {"cell": {"a": 7.064, "b": 4.052, "c": 7.711, "beta": 107.48}, "sites": [["K", "1a", 0, 0, 0], ["K", "1e", 0.5, 0.5, 0], ["Pa", "1f", 0, 0.5, 0.5], ["Np", "1g", 0.5, 0, 0.5], ["S", "2m", 0.2328, 0, 0.71], ["S", "2n", 0.2556, 0.5, 0.2881]], "relaxed_in": "r²SCAN+rVV10", "before_relaxation": {"source": "a calculated one from the Alexandria database", "space_group": "P2/m", "cell": {"a": 7.008, "b": 4.045, "c": 7.802, "beta": 107.34}, "sites": [["K", "1a", 0, 0, 0], ["K", "1e", 0.5, 0.5, 0], ["Pa", "1f", 0, 0.5, 0.5], ["Np", "1g", 0.5, 0, 0.5], ["S", "2m", 0.2315, 0, 0.7059], ["S", "2n", 0.2604, 0.5, 0.2959]]}}, "notes_on_the_results": {"notes": ["The states at the Fermi level are averaged over about 0.1 eV. Its bands overlap so little that this average may be what gives it most of them, so they and the Sommerfeld coefficient are only rough.", "Through its 6 S, Pa shares edges with 2 Pa and 4 Np. Through its 6 S, Np shares edges with 4 Pa and 2 Np. That count leaves out K.", "The magnetic order is undecided, since the lowest states are too close to rank with confidence.", "It has no gap, as the valence and conduction bands overlap, by at least 0.03 eV. r²SCAN puts the filled 5f levels of protactinium and neptunium too high and the empty ones too low, which can close a gap.", "With spin–orbit coupling it has no gap, as the valence and conduction bands overlap by at least 0.38 eV. Without it there is none, as they overlap by at least 0.03 eV. The two overlaps come from different k-points, so a change in them needn't all be the coupling's."]}, "run_times": {"relaxation_and_ground_state": ["The learned potential PET-OMat, first guess at the structure, which DFT may not use (8 atoms): 8 s on 4 vCPUs (Intel Xeon).", "r²SCAN+rVV10 single point (8 atoms, 50 k-points, spin-polarised): 3.9 min on 4 vCPUs (Intel Xeon).", "r²SCAN+rVV10 single point, 19 runs (spin-polarised): from 35 s (8 atoms, 240 k-points, light settings) to 17 min (32 atoms, 60 k-points, light settings) on 16 vCPUs, summing to 63 min.", "r²SCAN+rVV10 single point (32 atoms, 120 k-points, spin-polarised): 42 min on 32 vCPUs (Intel Xeon).", "r²SCAN+rVV10 relaxation, 4 runs (8 atoms, spin-polarised): from 1.7 min (200 k-points, 5 steps) to 5.7 min (420 k-points, 5 steps) on 16 vCPUs, summing to 15 min.", "r²SCAN+rVV10 relaxation (32 atoms, 48 k-points, spin-polarised, 5 steps): 31 min on 32 vCPUs (Intel Xeon).", "r²SCAN+rVV10 relaxation, with its SCF unconverged (32 atoms, 48 k-points, spin-polarised): 11 min on 16 vCPUs (Intel Xeon).", "r²SCAN+rVV10 single point, with its SCF unconverged (32 atoms, 120 k-points, spin-polarised): 17 min on 16 vCPUs (Intel Xeon).", "r²SCAN+rVV10 single point with band energies, with its SCF unconverged, 2 runs (32 atoms, 120 k-points, spin-polarised): 14 min (bands at 82 k-points) and 20 min (bands at 17 k-points) on 16 vCPUs (Intel Xeon).", "r²SCAN+rVV10 single point with band energies, 2 runs (32 atoms, 120 k-points, spin-polarised): 19 min (bands at 82 k-points) and 20 min (bands at 17 k-points) on 32 vCPUs (Intel Xeon).", "r²SCAN+rVV10 single point with density of states (32 atoms, 24 k-points, 192-point k-mesh for the density of states, spin-polarised): 6.7 min on 16 vCPUs (Intel Xeon).", "r²SCAN+rVV10+SOC single point with density of states, stopped by an error (32 atoms, 24 k-points, 192-point k-mesh for the density of states): 74 min on 16 vCPUs (Intel Xeon).", "r²SCAN+rVV10+SOC single point with density of states (32 atoms, 24 k-points, 192-point k-mesh for the density of states): 2.0 h on 32 vCPUs (Intel Xeon).", "r²SCAN+rVV10+SOC single point with band energies, stopped by an error (32 atoms, 24 k-points, bands at 12 k-points): 78 min on 16 vCPUs (Intel Xeon).", "r²SCAN+rVV10+SOC single point with band energies (32 atoms, 24 k-points, bands at 12 k-points): 37 min on 32 vCPUs (Intel Xeon).", "Together these used 223 vCPU-hours."]}}